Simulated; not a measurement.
{"property": "binding energies and charge levels of a defect pair", "host": "Hf₀.₅Zr₀.₅O₂ in hafnia's polar orthorhombic form, with Hf and Zr in alternate (001) planes", "formula": "HfZrO4", "space_group": "Pc", "defect": "Al on a site of Hf next to Sc on a site of Hf", "symbol": "Al_Hf–Sc_Hf", "method": "The defects' values and the gaps are calculated by DFT, and not measured. The main ones are the hybrid HSE06's, with PBE0's and r²SCAN's beside them where those were obtained. The program is the DFT code, a plane-wave PAW code, at 420 eV, with one mean-value k-point in each supercell. In every functional the cell is held at r²SCAN's lattice, and the host's sites and the distances between them are r²SCAN's. At each charge r²SCAN relaxed many starts in the small cell (sites, bonds made or broken, spins and random moves), and the best of those in the main cell. HSE06 then relaxed the best few at the charges that might be stable, with further starts where a carrier might settle on one atom. PBE0, whose gap is wider, relaxed HSE06's lowest states again. Charged cells have Kumagai and Oba's correction (Phys. Rev. B 89, 195205), by our own code, with the static permittivity. Band edges are the perfect crystal's in the same functional, a hybrid's from a coarse mesh plus r²SCAN's change to a fine one, and they aren't shifted to the measured gap. As a check of the size, r²SCAN's lowest structures were relaxed again in the large cell. There is no spin–orbit coupling, dispersion term or vibrational energy. Each run's spin is collinear and fixed. Open shells with no net spin were tried only on dangling bonds in a covalent crystal, or where some moments had turned over by themselves. Holes on separate anions were mostly tried only with parallel spins, so their net spin is undecided.", "known_error": "Against 60 measured levels of pairs, most of them in Si and none a deep one in an oxide, this method's HSE06 missed by 0.09 eV on average and by at most 0.42, so close levels or spins may be in the wrong order, and 14 of the 60 came out metastable or at or beyond a band's edge. Against 18 measured binding energies HSE06 missed by 0.21 eV on average and by at most 0.74, nearly always binding too strongly. Other functionals' values weren't checked against measurements. Levels in wide-gap oxides and nitrides are probably less sure, since they move with the share of exact exchange. The large cell moved about 95% of r²SCAN's levels and bindings by 0.09 eV or less, though it tends to move a layered host's further. Searching 61 defects again, with three times the random moves, found a lower state in HSE06 for 5 of them, by 0.2 to 0.5 eV, and at 7 of 183 stable charges.", "definitions": "The two parts are nearest neighbours of their kinds of site, and an interstitial lies beside its partner or on an atom beside it. A binding energy is the separate parts' energy less the pair's, so it's positive where they attract. At a fixed charge the parts share it in the cheapest way that their counted states allow, which may leave a hole (h⁺) or an electron (e⁻) to the crystal. At a given Fermi level each has its own stable charge, and electrons come and go at that level. A neutral defect is the lowest of its neutral state and its charged ones with their carriers given to the crystal, at the band's edge or self-trapped. Each charge has the lowest sites, shape and spin that were found for it, so a level may join states on unlike sites. Levels are thermodynamic. Stable charges, structures and unlabelled values are HSE06's. A level at or just beyond an edge is of a localised state, and may lie inside the real gap, above all where HSE06's is too narrow. Another functional's values are for the same charges, from its own valence band, and may lie outside its own gap. They're left out where no such state was obtained in it, or its lowest isn't counted. A state isn't counted if a carrier has over 30% of its weight spread on the far half of the atoms, so shallow, hydrogen-like levels are missing, and such a donor or acceptor shows as charged across the gap. Nor is one in which the host breaks down at an extreme charge, by joining its anions with more holes than the parts bring or by further atoms leaving their sites, though most that have a milder charge's shape do count, as do most pairs with v_O at +2. Such states weren't searched in full. A state's energy is its cell's less the perfect cell's, with its electrons exchanged at the valence band's top and no reservoir for its atoms. Its nearest atoms are in Å from its middle. An atom's moment is the spin in its share of the cell, which can be a neighbour's dangling bond's. A small v is a vacancy.", "notes_with_values_in_HSE06_unless_they_name_another_method": ["At charges of +5 and above the search is much less sure in this polar host. In HSE06, like defects in polar HfO₂ and Hf₀.₅Zr₀.₅O₂ differed there by up to 2 eV.", "Some of these results are doubtful; see the notes after them."], "band_gap_eV": {"HSE06": 5.58, "PBE0": 6.35, "r2SCAN": 4.47}, "binding_energies": {"at_fixed_charge": [{"reaction": "Al_Hf(+1) + Sc_Hf(0) → Al_Hf–Sc_Hf(+1)", "doubt": "Undecided, since in HSE06 it would move by -0.9 eV with the rearranged states that aren't counted.", "binding_eV": {"HSE06": 1.47, "PBE0": 1.47, "r2SCAN": 0.96}}, {"reaction": "Al_Hf(0) + Sc_Hf(0) → Al_Hf–Sc_Hf(0)", "doubt": "Undecided, since in HSE06 it would move by -0.9 eV with the rearranged states that aren't counted.", "binding_eV": {"HSE06": 1.35, "PBE0": 1.34, "r2SCAN": 0.9, "r2SCAN_in_the_large_cell": 0.9}}, {"reaction": "Al_Hf(-1) + Sc_Hf(-1) → Al_Hf–Sc_Hf(-2)", "binding_eV": {"HSE06": -0.08, "PBE0": -0.08, "r2SCAN": -0.09, "r2SCAN_in_the_large_cell": -0.13}}], "by_fermi_level_in_HSE06": [{"fermi_level": "the host's own trapped hole's", "reaction": "Al_Hf(+1) + Sc_Hf(+1) + e⁻ → Al_Hf–Sc_Hf(+1)", "doubt": "Undecided, since in HSE06 it would move by -1.2 eV with the rearranged states that aren't counted.", "binding_eV": {"HSE06": 1.31}}, {"fermi_level": "mid-gap", "reaction": "Al_Hf(-1) + Sc_Hf(-1) → Al_Hf–Sc_Hf(-2)", "binding_eV": {"HSE06": -0.08}}, {"fermi_level": "the conduction band's bottom", "reaction": "Al_Hf(-1) + Sc_Hf(-1) → Al_Hf–Sc_Hf(-2)", "binding_eV": {"HSE06": -0.08}}], "between_neutral_defects_in_HSE06": {"binding_eV": {"HSE06": 1.35}, "with_their_carriers_in_the_crystal": []}}, "stable_charges_in_HSE06": [1, 0, -2], "charge_transition_levels": [{"transition": "(+1/0)", "above_valence_band_eV": {"HSE06": 0.63, "PBE0": 1.01, "r2SCAN": -0.04, "r2SCAN_in_the_large_cell": -0.02}, "below_conduction_band_in_HSE06_eV": 4.96}, {"transition": "(0/-2)", "above_valence_band_eV": {"HSE06": 1.59, "PBE0": 1.97, "r2SCAN": 0.73, "r2SCAN_in_the_large_cell": 0.74}, "below_conduction_band_in_HSE06_eV": 3.99}], "levels_of_metastable_charges_between": [{"transition": "(0/-1)", "above_valence_band_eV": {"HSE06": 1.86, "r2SCAN": 0.81}, "below_conduction_band_in_HSE06_eV": 3.72}, {"transition": "(-1/-2)", "above_valence_band_eV": {"HSE06": 1.32, "r2SCAN": 0.65}, "below_conduction_band_in_HSE06_eV": 4.26}], "parts_alone": {"Al_Hf": {"stable_charges_in_HSE06": [1, 0, -1], "charge_transition_levels": [{"transition": "(+1/0)", "above_valence_band_eV": {"HSE06": 0.5, "PBE0": 0.89, "r2SCAN": -0.1}, "below_conduction_band_in_HSE06_eV": 5.08}, {"transition": "(0/-1)", "above_valence_band_eV": {"HSE06": 1.04, "PBE0": 1.42, "r2SCAN": 0.38, "r2SCAN_in_the_large_cell": 0.37}, "below_conduction_band_in_HSE06_eV": 4.54}]}, "Sc_Hf": {"stable_charges_in_HSE06": [1, 0, -1], "charge_transition_levels": [{"transition": "(+1/0)", "above_valence_band_eV": {"HSE06": 0.5, "PBE0": 0.88, "r2SCAN": -0.13, "r2SCAN_in_the_large_cell": -0.12}, "below_conduction_band_in_HSE06_eV": 5.09}, {"transition": "(0/-1)", "above_valence_band_eV": {"HSE06": 0.72, "PBE0": 1.1, "r2SCAN": 0.09, "r2SCAN_in_the_large_cell": 0.09}, "below_conduction_band_in_HSE06_eV": 4.87}]}}, "states": [{"method": "HSE06", "charge": 1, "stable_for_fermi_levels_eV": [0.0, 0.63], "net_spin_μB": 1, "structure": "One Al lies 0.35 Å from a 7-fold site of Hf, with 5 O at 1.82 to 1.94 Å. One Sc lies 0.30 Å from a 7-fold site of Hf, with 7 O at 2.00 to 2.30 Å. Those two atoms are 4.05 Å apart. Of the host's other atoms, these have drawn together: O–O from 2.72 to 1.45 Å. Its largest moments, in μB, are 0.88 on O.", "energy_eV": {"HSE06": 28775.727}, "of_which_Kumagai_Oba_correction_eV": -0.29, "nearest_atoms": ["Al -1.28 1.56 0.05", "Sc 1.28 -1.56 -0.05", "O -2.65 2.36 0.97", "O -0.74 0.31 1.32", "O -0.34 2.39 -1.38", "O -0.10 2.72 1.05", "O -1.99 0.03 -0.90", "O -0.11 -2.41 1.11", "O 1.38 0.19 -1.06", "O 2.57 -2.75 1.07", "O 2.39 -2.69 -1.52", "O 1.86 -0.37 1.65", "O -0.33 -2.28 -1.45", "O 2.80 -0.12 -1.03", "O -3.04 2.45 -1.56"]}, {"method": "HSE06", "charge": 0, "stable_for_fermi_levels_eV": [0.63, 1.59], "net_spin_μB": 0, "structure": "One Al lies 0.46 Å from a 7-fold site of Hf, with 6 O at 1.82 to 2.25 Å. One O lies between the sites, with 1 O at 1.46 Å, 1 Al at 1.87 Å and 1 Zr at 2.37 Å. One Sc lies on a 7-fold site of Hf, with 6 O at 2.02 to 2.26 Å. A 3-fold site of O is empty, 2.44 Å from the Al, 1.04 Å from the O and 2.32 Å from the Sc.", "energy_eV": {"HSE06": 28776.353}, "of_which_Kumagai_Oba_correction_eV": 0, "nearest_atoms": ["Al 1.04 -1.60 0.60", "O 0.92 -0.10 -0.51", "Sc -1.92 1.38 0.36", "O 2.38 -0.19 -0.53", "O -0.40 -2.38 1.41", "O 2.16 -2.73 1.57", "O 1.41 -0.43 2.07", "O 1.84 -2.63 -0.89", "O -3.21 2.36 1.56", "O -2.59 -0.35 -0.48", "O -1.20 0.30 2.04", "O -0.69 2.46 -0.99", "O -0.54 2.70 1.54", "Zr 0.62 1.35 -2.36", "O -3.42 2.38 -1.01", "O 1.45 -0.34 -3.12", "O 1.93 2.35 -1.02", "O -0.87 -2.50 -1.12", "O -1.16 0.31 -2.98"], "next_state_found": {"method": "HSE06", "higher_by_eV": {"HSE06": 0.17}, "net_spin_μB": 0, "structure": "One O lies between the sites, with 1 O at 1.46 Å, 1 Al at 1.85 Å and 1 Zr at 2.47 Å. One Sc lies on a 7-fold site of Hf, with 7 O at 2.11 to 2.37 Å. One Al lies 0.54 Å from a 7-fold site of Hf, with 5 O at 1.82 to 1.97 Å. A 3-fold site of O is empty, 1.13 Å from the O, 3.81 Å from the Sc and 2.46 Å from the Al."}}, {"method": "HSE06", "charge": -1, "stable_for_fermi_levels_eV": null, "net_spin_μB": 1, "structure": "One Al lies 0.34 Å from a 7-fold site of Hf, with 6 O at 1.91 to 2.01 Å. One Sc lies on a 7-fold site of Hf, with 7 O at 2.04 to 2.58 Å. Those two atoms are 4.02 Å apart. Its largest moments, in μB, are 0.77 on O and 0.18 on O.", "energy_eV": {"HSE06": 28778.211}, "of_which_Kumagai_Oba_correction_eV": 0.412}, {"method": "HSE06", "charge": -2, "stable_for_fermi_levels_eV": [1.59, 5.58], "net_spin_μB": 0, "structure": "One Al lies on a 7-fold site of Hf, with 6 O at 1.90 to 2.13 Å. One Sc lies on a 7-fold site of Hf, with 7 O at 2.04 to 2.47 Å. Those two atoms are 3.70 Å apart.", "energy_eV": {"HSE06": 28779.531}, "of_which_Kumagai_Oba_correction_eV": 0.949, "nearest_atoms": ["Al 1.37 -1.24 0.04", "Sc -1.37 1.24 -0.04", "O 1.74 -0.35 1.67", "O 0.36 0.11 -0.83", "O 2.93 -0.34 -0.78", "O -0.06 -2.30 1.00", "O 2.10 -2.59 -1.30", "O -2.36 -0.36 -0.84", "O -0.89 0.34 1.80", "O 2.49 -2.66 1.16", "O -0.37 2.64 -1.33", "O -2.82 2.33 1.16", "O -0.15 2.69 1.20", "O -3.08 2.39 -1.42", "O -0.59 -2.57 -1.54"], "next_state_found": {"method": "HSE06", "higher_by_eV": {"HSE06": 0.02}, "net_spin_μB": 0, "structure": "One Al lies on a 7-fold site of Hf, with 6 O at 1.90 to 2.08 Å. One Sc lies on a 7-fold site of Hf, with 7 O at 2.06 to 2.60 Å. Those two atoms are 3.50 Å apart."}}, {"method": "HSE06", "charge": -3, "stable_for_fermi_levels_eV": null, "net_spin_μB": 1, "structure": "One Al lies on a 7-fold site of Hf, with 6 O at 1.90 to 2.08 Å. One Sc lies on a 7-fold site of Hf, with 7 O at 2.06 to 2.72 Å. Those two atoms are 3.55 Å apart. Its largest moments, in μB, are 0.41 on Zr.", "energy_eV": {"HSE06": 28785.246}, "of_which_Kumagai_Oba_correction_eV": 1.618}, {"method": "HSE06", "charge": -4, "stable_for_fermi_levels_eV": null, "net_spin_μB": 0, "structure": "One Al lies on a 7-fold site of Hf, with 6 O at 1.87 to 2.11 Å. One Sc lies on a 7-fold site of Hf, with 6 O at 2.05 to 2.33 Å. Those two atoms are 3.69 Å apart. Of the host's other atoms, these have drawn together: Zr–O from 3.23 to 2.40 Å.", "energy_eV": {"HSE06": 28790.848}, "of_which_Kumagai_Oba_correction_eV": 2.372}, {"method": "HSE06", "charge": -5, "stable_for_fermi_levels_eV": null, "net_spin_μB": 1, "structure": "One Al lies on a 7-fold site of Hf, with 6 O at 1.88 to 2.08 Å. One Sc lies 0.36 Å from a 7-fold site of Hf, with 6 O at 2.08 to 2.47 Å. Those two atoms are 3.65 Å apart. Of the host's other atoms, these have drawn together: O–Hf from 3.45 to 2.84 Å and Zr–O from 3.23 to 2.39 Å. Of the host's other atoms, these have drawn apart: Hf–O from 2.25 to 2.95 Å. Its largest moments, in μB, are 0.33 on Zr and 0.21 on Hf.", "energy_eV": {"HSE06": 28796.864}, "of_which_Kumagai_Oba_correction_eV": 3.257}, {"method": "HSE06", "charge": -6, "stable_for_fermi_levels_eV": null, "net_spin_μB": 0, "structure": "One Al lies on a 7-fold site of Hf, with 6 O at 1.88 to 2.06 Å. One Sc lies 0.34 Å from a 7-fold site of Hf, with 6 O at 2.08 to 2.45 Å. Those two atoms are 3.61 Å apart. Of the host's other atoms, these have drawn together: O–Hf from 3.45 to 2.81 Å, Zr–O from 3.23 to 2.39 Å and Zr–O from 3.23 to 2.34 Å. Of the host's other atoms, these have drawn apart: Hf–O from 2.25 to 2.96 Å and Hf–O from 2.25 to 3.08 Å.", "energy_eV": {"HSE06": 28802.382}, "of_which_Kumagai_Oba_correction_eV": 4.157}], "search": {"charges_tried": [-8, -7, -6, -5, -4, -3, -2, -1, 0, 1, 2], "r2SCAN_relaxations_in_the_small_cell": 634, "r2SCAN_relaxations_in_the_main_cell": 81, "HSE06_relaxations": 49}, "host_crystal": {"lattice": "relaxed in r²SCAN", "primitive_cell_Å": ["0.0000 5.0513 0.0000", "-0.0078 0.0000 5.0786", "5.2656 0.0000 -0.0080"], "atoms_Å": ["Hf 0.1747 1.1744 0.0010", "Zr 5.1052 3.8692 2.5347", "Zr 2.4724 1.1821 2.5387", "Hf 2.8075 3.8769 -0.0031", "O 0.6838 2.1651 1.8207", "O 4.5383 2.8609 4.3656", "O 1.9054 2.1904 4.3696", "O 3.3166 2.8862 1.8166", "O 1.2180 4.8622 3.8199", "O 4.0558 0.1906 1.2611", "O 1.4230 4.8608 1.2651", "O 3.8508 0.1891 3.8159"], "static_permittivity_in_r2SCAN_xx_yy_zz": [20.5, 25.8, 24.5], "supercells": {"small": {"atoms": 96, "nearest_image_Å": 10.5}, "main": {"atoms": 144, "nearest_image_Å": 12.5, "matrix": [[-2, 1, -1], [1, -2, -1], [-1, -2, 1]], "k_point": [0.188, 0.187, -0.25]}, "large": {"atoms": 312, "nearest_image_Å": 16}}}, "notes_on_the_results": {"notes_with_values_in_HSE06_unless_they_name_another_method": ["Al_Hf–Sc_Hf(+1) has more bonds between the host's anions than at -2, so its further holes may be held by the rearranged host as much as by the defect.", "Al_Hf–Sc_Hf(0) has more of the host's atoms off their sites than at -2, so its further carriers may be held by the rearranged host as much as by the defect.", "Al_Hf–Sc_Hf(+1) has a state in which atoms of the host have joined or left their sites to take the further holes, which isn't counted. It would lie under the less positive charges for a Fermi level below 0.92 eV. The state that is given lies 0.30 eV above it.", "Al_Hf–Sc_Hf(+2) has a state in which atoms of the host have joined or left their sites to take the further holes, which isn't counted. It would lie under the less positive charges for a Fermi level below 1.13 eV.", "As the cell gives it, Al_Hf would also take the charge -5 within 0.5 eV of the conduction band. That isn't counted, as those electrons may be the host's own, and so may those of any level as near to that band.", "Al_Hf(+1) has a state in which atoms of the host have joined or left their sites to take the further holes, which isn't counted. It would lie under the less positive charges for a Fermi level below 1.34 eV. The state that is given lies 1.14 eV above it.", "Al_Hf(+2) has a state in which atoms of the host have joined or left their sites to take the further holes, which isn't counted. It would lie under the less positive charges for a Fermi level below 1.16 eV.", "As the cell gives it, Sc_Hf would also take the charge -5 within 0.5 eV of the conduction band. That isn't counted, as those electrons may be the host's own, and so may those of any level as near to that band.", "Sc_Hf(+1) has a state in which atoms of the host have joined or left their sites to take the further holes, which isn't counted. It would lie under the less positive charges for a Fermi level below 1.05 eV. The state that is given lies 0.88 eV above it.", "Sc_Hf(+2) has a state in which atoms of the host have joined or left their sites to take the further holes, which isn't counted. It would lie under the less positive charges for a Fermi level below 0.81 eV.", "In HSE06 the host traps a hole by itself, 0.34 eV from the band's edge, so a further one that a defect holds no more than 0.05 eV deeper isn't counted."]}, "run_times": ["search of many r²SCAN relaxations, four at a time, in the small cell, 13 runs (96 atoms): 1,485 to 4,653 s each on 16 vCPUs (AMD EPYC).", "r²SCAN relaxation, in the main cell, 82 runs: 59 to 559 s each on 8 vCPUs (AMD EPYC, Intel Xeon).", "HSE06 band edges, in the primitive cell (12 atoms): 27 s on 32 vCPUs (AMD EPYC).", "r²SCAN band edges, in the primitive cell, 2 runs (12 atoms): 9 to 48 s each on 32 vCPUs (AMD EPYC).", "HSE06 relaxation, in the main cell, 50 runs: 7 to 29 s each on one H100.", "r²SCAN relaxation, in the large cell: 78 s on 32 vCPUs (AMD EPYC).", "r²SCAN relaxation, in the large cell, 4 runs: 7 to 15 s each on one H100.", "PBE0 relaxation, in the main cell, 5 runs: 6 to 11 s each on one H100.", "PBE0 band edges, in the primitive cell (12 atoms): 24 s on 32 vCPUs (AMD EPYC)."]}